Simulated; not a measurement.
{"formula": "Cu3Co4ZrO12", "space_group": "Im-3", "property": "relaxed structure and formation energy", "method": {"name": "r²SCAN+U (U = 2.3 eV on Co)", "program": "dft", "known_error": "On oxides and halides with a U in our tests, it missed measured formation enthalpies by 0.03 eV per atom and volumes by 1% on average. Its competing phases and elements may have used any of our builds. Put on one zero, their energies agreed within 0.13 meV per atom in nine of ten, but about one magnetic run in fifty ended in another state."}, "notes": ["A learned potential took the relaxation's first steps, and DFT finished it. No distortion of lower symmetry was looked for, except any that an order of spins or orbitals brings, so the crystal may be unstable against one.", "The hull is built from a list of measured and predicted phases of these elements, in the same method. Most of those were relaxed by a learned potential and then loosely by DFT, which in a few left the potential's cell as it was.", "The energies of the metals with a U, and of O₂, F₂ and Cl₂, each have a shift that is fitted to measured formation enthalpies.", "The states at the Fermi level are averaged over about 0.1 eV.", "Our list of phases has no other structure of this formula, so none was compared.", "r²SCAN binds monovalent Cu in oxides too weakly against divalent Cu and the metal, by about 0.1 eV for each Cu atom in our test against measurement. So it makes Cu₂O unstable against CuO and Cu, though the real one is stable.", "r²SCAN+U can choose the wrong magnetic order, or give one to a crystal that really has none."], "caution": "Some of these results are doubtful; see the notes after them.", "structure": {"cell": {"a": 7.072}, "sites": [["Cu", "6b", 0, 0.5, 0.5], ["Co", "8c", 0.25, 0.25, 0.25], ["Zr", "2a", 0, 0, 0], ["O", "24g", 0, 0.1695, 0.2959]], "relaxed_in": "r²SCAN+U (U = 2.3 eV on Co)", "before_relaxation": {"source": "a calculated one from the Open Quantum Materials Database", "space_group": "Im-3", "cell": {"a": 7.176}, "sites": [["Cu", "6b", 0, 0.5, 0.5], ["Co", "8c", 0.25, 0.25, 0.25], ["Zr", "2a", 0, 0, 0], ["O", "24g", 0, 0.1703, 0.2952]]}}, "values": {"formation_energy_eV_per_atom": -1.374, "energy_above_hull_meV_per_atom": 77, "band_gap_eV": 0.0, "states_at_fermi_level_per_eV_per_atom": 0.36, "unenhanced_sommerfeld_coefficient_mJ_per_K2_per_mol_of_atoms": 0.86, "density_g_per_cm3": 6.66, "volume_Å3_per_atom": 8.84, "magnetic_order": "ferromagnetic", "kind_of_order_is_decided_in_this_method": true, "net_moment_μB_per_formula_unit": 1.0, "dimensions_of_bonding": 3, "is_polar": false, "nearest_neighbours_Å": {"Cu–O": 1.88, "Co–O": 1.89, "Zr–O": 2.41}, "neighbours": {"Cu": "4 O at 1.88 Å [CuO₄ square, angles 79 to 101°]", "Co": "6 O at 1.89 Å [CoO₆ octahedron, angles 86 to 94°]", "Zr": "12 O at 2.41 Å [ZrO₁₂ icosahedron]", "O": "1 Cu at 1.88 Å, 2 Co at 1.89 Å and 1 Zr at 2.41 Å"}, "shortest_distances_of_other_pairs_Å": {"Cu–Co": 3.06, "Co–Zr": 3.06, "Cu–Cu": 3.54, "Cu–Zr": 3.54, "Co–Co": 3.54}, "lowest_mixture_of_other_formulas": [{"formula": "Co3O4", "space_group": "Fd-3m", "share_of_atoms": 0.467, "formation_energy_eV_per_atom": -1.309, "structure_is_from": "the Materials Project"}, {"formula": "Cu3O4", "space_group": "P2_1/c", "share_of_atoms": 0.35, "formation_energy_eV_per_atom": -0.753, "structure_is_by_analogy": true}, {"formula": "ZrO2", "space_group": "P2_1/c", "share_of_atoms": 0.15, "formation_energy_eV_per_atom": -3.841, "structure_is_from": "the Materials Project"}, {"formula": "O2", "share_of_atoms": 0.033}], "energy_above_that_mixture_meV_per_atom": 77}, "notes_on_the_results": {"notes": ["One compound that might be among its lowest competing phases, Cu₅Co₁₉O₃₂ (structure by analogy, space group R3m, with 56 atoms in its primitive cell), went uncalculated, so the energy above the hull may be too low.", "Through its 4 O, Cu shares edges with 2 Zr, and corners with 8 Co. Through its 6 O, Co shares faces with 2 Zr, and corners with 6 Cu and 6 Co (Co–O–Co 139°). Through its 12 O, Zr shares faces with 8 Co, and edges with 6 Cu.", "The formation energy is relative to fcc Cu, Co's fitted energy, ω-Zr (not its usual form) and O₂'s fitted energy.", "Occupations of the d shells' natural orbitals, out of 1 for each spin, with U = 2.3 eV on Co: Co, majority 0.99, 0.98 × 2, 0.36 × 2 and minority 0.99, 0.98 × 2, 0.31 × 2.", "Its Fermi level lies about 0.3 eV above a gap of about 0.8 eV, with 1 electron between them for every 20 atoms.", "The crystal comes out as a metal with its U, which suits insulators: a U favours moments, and an order of charges or orbitals that would open a gap can be missed."]}, "run_times": {"relaxation_and_ground_state": ["The learned potential PET-OMat, first guess at the structure, which DFT may not use (20 atoms): 10 s on 4 vCPUs (AMD EPYC).", "r²SCAN+U single point, 24 runs (20 atoms): from 13 s (6×6×6 k-mesh, light settings) to 62 s (4×4×4 k-mesh, spin-polarised) on 4 vCPUs, summing to 10 min.", "r²SCAN+U single point, 12 runs (spin-polarised): from 12 s (20 atoms, 8×8×8 k-mesh) to 3.4 min (40 atoms, 256 k-points) on 16 vCPUs (AMD EPYC), summing to 13 min.", "r²SCAN+U search for the lowest filling of the orbitals, 2 runs (20 atoms, 3×3×3 k-mesh, spin-polarised, light settings): 89 s to 8.4 min each on 4 vCPUs.", "r²SCAN+U relaxation, 4 runs (spin-polarised): from 17 s (20 atoms, 6×6×6 k-mesh, 5 steps) to 3.4 min (40 atoms, 108 k-points, 13 steps) on 16 vCPUs (AMD EPYC), summing to 6.1 min.", "r²SCAN+U single point (40 atoms, 108 k-points, spin-polarised, light settings): 35 s on 16 vCPUs (AMD EPYC).", "r²SCAN+U single point with band energies, 2 runs (20 atoms, 8×8×8 k-mesh, spin-polarised): 14 s (bands at 22 k-points) and 23 s (bands at 90 k-points) on 16 vCPUs (AMD EPYC).", "Together these used 6.7 vCPU-hours."]}}